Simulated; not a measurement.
{"formula": "C10H22Br2N4O2", "space_group": "P-1", "property": "effective masses", "method": {"name": "r²SCAN+rVV10 without spin–orbit coupling or phonons, as the bare bands' conductivity masses, averaged over each edge's carriers at 300 K", "program": "The DFT code and BoltzTraP2 26.3.1"}, "notes": ["A carrier's mass is the harmonic mean over directions.", "The distance to the next band is the least at one k-point, among the states within 0.1 eV of the edge.", "A density-of-states mass gives the effective density of states at 300 K, and can lie under the conductivity mass where a band isn't parabolic.", "Coordinates of k are in the reciprocal axes of the conventional cell.", "The remaining notes are on the crystal's structure and ground state.", "In a crystal of molecules, the gap in r²SCAN+rVV10 was typically 35 to 45% narrower than by G₀W₀ in our tests."], "values": {"electron_mass_mₑ": 5.4, "electron_masses_by_direction_mₑ": {"at 10° from c": 3.0, "at 17° from the normal to the bc plane": 5.1, "normal to the ac plane": 49}, "electron_density_of_states_mass_mₑ": 7.3, "effective_density_of_conduction_states_at_300_K_per_cm3": 5e+20, "conduction_bottom_at": "zone-boundary point k = (0.5, 0, 0)", "distance_to_the_next_conduction_band_eV": 0.09, "hole_mass_mₑ": 20, "hole_masses_by_direction_mₑ": {"at 27° from the normal to the bc plane": 11, "at 11° from [10−1]": 24, "at 11° from the normal to the ac plane": 40}, "hole_density_of_states_mass_mₑ": 15, "effective_density_of_valence_states_at_300_K_per_cm3": 1.5e+21, "valence_top_at": "near k = (0.09, −0.5, 0.16)", "distance_to_the_next_valence_band_eV": 0.01}, "structure": {"cell": {"a": 5.119, "b": 8.01, "c": 9.551, "alpha": 108.41, "beta": 103.66, "gamma": 98.34}, "sites": [["C", "2i", 0.0424, 0.1527, 0.336], ["C", "2i", 0.1655, 0.0221, 0.7005], ["C", "2i", 0.2468, 0.1416, 0.8688], ["C", "2i", 0.3215, 0.7144, 0.788], ["C", "2i", 0.3966, 0.6307, 0.9097], ["H", "2i", 0.0224, 0.8216, 0.8804], ["H", "2i", 0.0685, 0.2466, 0.4521], ["H", "2i", 0.0969, 0.3749, 0.2687], ["H", "2i", 0.0629, 0.0985, 0.6365], ["H", "2i", 0.2436, 0.1279, 0.3298], ["H", "2i", 0.2189, 0.5281, 0.8982], ["H", "2i", 0.3161, 0.6222, 0.6746], ["H", "2i", 0.3452, 0.9982, 0.6614], ["H", "2i", 0.3668, 0.7633, 0.136], ["H", "2i", 0.4727, 0.841, 0.8193], ["H", "2i", 0.4394, 0.4372, 0.113], ["O", "2i", 0.0752, 0.1483, 0.9419], ["N", "2i", 0.0421, 0.7526, 0.7733], ["N", "2i", 0.49, 0.7627, 0.0665], ["Br", "2i", 0.2895, 0.665, 0.3601]], "relaxed_in": "r²SCAN+rVV10", "starting_structure": "a measured one from the Crystallography Open Database"}, "ground_state": {"method": "r²SCAN+rVV10", "program": "dft", "energy_above_hull_meV_per_atom": 116, "magnetic_order": "none"}, "notes_on_the_results": {"on_the_method": {"known_error": "We have no test on crystals of molecules or on bands as narrow as its electrons' and holes', whose masses depend strongly on the functional, and whose real carriers often hop as small polarons."}}, "run_times": {"this_property": ["r²SCAN+rVV10 single point with band energies, 6 runs (40 atoms, 36 k-points): from 6 s (bands at 1 k-point) to 27 s (bands at 320 k-points) on 16 vCPUs (AMD EPYC), summing to 95 s.", "BoltzTraP2, band interpolation and Boltzmann transport (40 atoms, 8 bands, 495 irreducible k-points): 11 s on 4 vCPUs (AMD EPYC).", "Together these used 26 vCPU-minutes."]}}